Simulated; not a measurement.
{"reaction": "SiMe(NH2)3 → SiMe(NH2)2 + NH2", "what": "Loss of NH2 from triamino(methyl)silane as a radical, in the gas", "ligands": {"Me": "methyl", "NH2": "amido"}, "about": "Each species is calculated as one uncharged molecule in vacuum, in its lowest form found, whatever its form in a real solid, liquid or vapour. Molecules are chosen to fill series, and some have never been made.", "series": ["Loss of NH2 from MMe(NH2)3 as a radical, in the gas", "Loss of X from SiMeX3 as a radical, in the gas", "Loss of NH2 from Si(NH2)3Z as a radical, in the gas", "Loss of NH2 from Si(NH2)ₙMe₄₋ₙ as a radical, in the gas"], "method": {"program": "The DFT code, in Gaussian basis sets, with all electrons and scalar relativity (X2C).", "structures": "Shapes, conformers and spins were searched with the learned potential OrbMol-v2. The lowest few of each spin were then relaxed in PBE0-D3(BJ), which also gave the harmonic vibrations. That used x2c-TZVPPall on C and H, and the energies' basis on other atoms.", "energies": "Single points on those structures, each with a search for lower electronic states, in x2c-TZVPPall (quadruple zeta from K on) with added diffuse functions, and with no counterpoise correction. Open shells are unrestricted, and so is a singlet where that lowers it. Each species has the spin that is lowest in ωB97M-V, which is the main method. ωB97M(2) is a double hybrid.", "CCSD(T)": "On restricted Hartree–Fock orbitals, in x2c-TZVPPall, plus MP2's change on going to x2c-QZVPPall with added diffuse functions. Hf to Hg instead have cc-pwCVTZ-PP and cc-pwCVQZ-PP, with core potentials. The valence is correlated, with any shells just under it, and the rest is frozen. It isn't extrapolated to a complete basis.", "thermal_terms": "An ideal gas at 1 bar, of rigid rotors with PBE0-D3(BJ)'s unscaled harmonic vibrations. The entropy of modes under about 100 cm⁻¹ is damped by Grimme's formula. Only one conformer counts, so entropies and free energies of floppy molecules are rough. All the methods share these terms, and the spin–orbit shift.", "charges_and_bond_orders": "Intrinsic charges and spin populations come from the DFT code's own form of intrinsic atomic orbitals, and bond orders are Wiberg–Mayer indices in similar orbitals.", "spin_orbit_coupling": "Only degenerate radicals' first-order lowering is counted, from their PBE0 orbitals, or for a free atom from the DFT code's built-in PBE atom."}, "check_against_measurements": "This reaction counts as unchecked, as the check had too few cases like it. On 36 measured main-group bond enthalpies (nearly all to H, halogens or alkyls, and none of them to Ga or In), ωB97M-V is off by a mean of 10 kJ/mol (3.1%), and passes the marks that were set beforehand.", "check_of_the_search": "Of 139 random reactions that were searched again, with 2.5 times the effort and other random starts, 0 of 263 species and 2 of 32 saddles came out over 4 kJ/mol lower. The largest fall in a barrier was 41 kJ/mol (13%). The reaction enthalpies moved by a mean of 0.1 kJ/mol (0.04%). That leaves out 1 whose repeat hadn't ended.", "products_less_reactants": {"enthalpy_at_298_K_kJ_per_mol": {"ωB97M-V": 474.5, "PBE0-D3(BJ)": 447.3, "r²SCAN-D4": 437.6, "ωB97M(2)": 473.9, "CCSD(T)": 466.6}, "agreement": "The 5 values agree on its sign. They span 37 kJ/mol, or 8% of ωB97M-V's.", "its_parts_kJ_per_mol": {"ωB97M-V electronic energy": 491.4, "spin–orbit shift": 0.0, "PBE0-D3(BJ) zero-point energy": -23.3, "heating to 298 K": 6.3}, "PBE0-D3(BJ)_entropy_at_298_K_J_per_mol_K": 182, "ωB97M-V_Gibbs_energy_at_1_bar_kJ_per_mol": {"298 K": 420, "500 K": 383, "700 K": 348}, "D3(BJ)_dispersion's_part_of_PBE0's_value_kJ_per_mol": 6.1}, "the_broken_bond_in_PBE0-D3(BJ)": {"ligand": "NH2", "distances_Å": {"Si–N": 1.723}, "bond_order": 0.85, "relaxed_force_constant_N_per_m": 382, "ligand's_intrinsic_charge_e": -0.39, "ligand's_Bader_charge_e": -0.8, "electronic_energy_to_part_the_unrelaxed_fragments_kJ_per_mol": 469, "their_relaxation_afterwards_kJ_per_mol": {"the rest": -1, "the ligand": -4}}, "ceilings_on_the_rate": {"method": "A rough ceiling, as no path was searched: the equilibrium constant, times the rate at which the two products would rejoin if every collision of hard spheres 5 Å across did so, and at most kT/h. A barrier to rejoining, a change of spin or the need to line up makes the real rate lower, perhaps by powers of ten. It's the forward rate alone, in the high-pressure limit, so a small molecule at a reactor's pressure can be far slower, and a surface far faster. The rates aren't checked against measurements, and an error of 10 kJ/mol changes one 8-fold at 300 °C. The methods share their entropies, whose error can be tenfold too, and isn't in the spread.", "200 °C": {"log10_of_the_rate_per_s": {"ωB97M-V": -32.9, "PBE0-D3(BJ)": -29.9, "r²SCAN-D4": -28.8, "ωB97M(2)": -32.8, "CCSD(T)": -32.0}, "spread_across_methods_in_powers_of_ten": 4.1, "in_ωB97M-V": {"set_by": "the products' parting", "ΔH_kJ_per_mol": 474, "log10_of_the_prefactor_of_exp(−ΔH/RT)_per_s": 19.5}}, "300 °C": {"log10_of_the_rate_per_s": {"ωB97M-V": -23.8, "PBE0-D3(BJ)": -21.3, "r²SCAN-D4": -20.4, "ωB97M(2)": -23.7, "CCSD(T)": -23.1}, "spread_across_methods_in_powers_of_ten": 3.4, "in_ωB97M-V": {"set_by": "the products' parting", "ΔH_kJ_per_mol": 473, "log10_of_the_prefactor_of_exp(−ΔH/RT)_per_s": 19.4}}, "400 °C": {"log10_of_the_rate_per_s": {"ωB97M-V": -17.4, "PBE0-D3(BJ)": -15.3, "r²SCAN-D4": -14.5, "ωB97M(2)": -17.4, "CCSD(T)": -16.8}, "spread_across_methods_in_powers_of_ten": 2.9, "in_ωB97M-V": {"set_by": "the products' parting", "ΔH_kJ_per_mol": 473, "log10_of_the_prefactor_of_exp(−ΔH/RT)_per_s": 19.3}}}, "species": [{"species": "SiMe(NH2)3", "name": "triamino(methyl)silane", "formula": "CH9N3Si", "spin": "singlet", "starts_relaxed": {"by the learned potential": 32, "by DFT, until clearly higher": 1}, "in_PBE0-D3(BJ)": {"bonds_to_the_centre": [{"ligand": "Me", "count": 1, "distances_Å": {"Si–C": 1.867}, "bond_order": 0.82, "relaxed_force_constant_N_per_m": 290, "ligand's_intrinsic_charge_e": -0.33}, {"ligand": "NH2", "count": 3, "distances_Å": {"Si–N": 1.723}, "bond_order": 0.85, "relaxed_force_constant_N_per_m": 382, "ligand's_intrinsic_charge_e": -0.39}], "angles_degrees": {"C–Si–N": [105, 119], "N–Si–N": [103, 121]}, "centre's_charge_e": {"intrinsic": 1.48, "Bader": 3.1}, "dipole_moment_D": 0.75, "highest_filled_level_eV": -6.76, "orbital_gap_eV": 6.43, "zero_point_energy_kJ_per_mol": 305.5, "entropy_at_298_K_J_per_mol_K": 362, "strongest_harmonic_infrared_bands_[cm⁻¹,km/mol]": [[357, 189], [403, 205], [433, 171], [928, 226], [939, 192]], "atoms_Å": "Si 0.000 0.000 0.000; C -1.462 -1.079 0.431; H -2.393 -0.619 0.097; H -1.374 -2.057 -0.045; H -1.540 -1.241 1.510; N 1.391 -0.907 0.458; H 2.313 -0.530 0.311; H 1.369 -1.493 1.276; N 0.306 0.382 -1.644; H 0.682 -0.313 -2.265; H -0.275 1.044 -2.128; N -0.340 1.536 0.702; H 0.309 2.299 0.591; H -0.815 1.596 1.587"}}, {"species": "SiMe(NH2)2", "name": "diamido(methyl)silicon", "formula": "CH7N2Si", "spin": "doublet", "⟨S²⟩_in_ωB97M-V": 0.752, "starts_relaxed": {"by the learned potential": 32, "by DFT, until clearly higher": 1}, "in_PBE0-D3(BJ)": {"bonds_to_the_centre": [{"ligand": "Me", "count": 1, "distances_Å": {"Si–C": 1.878}, "bond_order": 0.89, "relaxed_force_constant_N_per_m": 260, "ligand's_intrinsic_charge_e": -0.3}, {"ligand": "NH2", "count": 2, "distances_Å": {"Si–N": 1.728}, "bond_order": 0.95, "relaxed_force_constant_N_per_m": 371, "ligand's_intrinsic_charge_e": -0.35}], "angles_degrees": {"C–Si–N": [106, 115], "N–Si–N": [106]}, "centre's_charge_e": {"intrinsic": 1.02, "Bader": 2.25}, "centre's_intrinsic_spin_population": 0.74, "dipole_moment_D": 0.94, "highest_filled_level_eV": -4.75, "orbital_gap_eV": 3.48, "zero_point_energy_kJ_per_mol": 231.8, "entropy_at_298_K_J_per_mol_K": 349, "strongest_harmonic_infrared_bands_[cm⁻¹,km/mol]": [[122, 57], [454, 154], [863, 96], [905, 135], [1559, 61]], "atoms_Å": "Si 0.000 0.000 0.000; C 1.427 -0.981 0.725; H 2.060 -0.326 1.332; H 1.067 -1.802 1.348; H 2.038 -1.407 -0.072; N -0.814 0.720 1.343; H -0.873 0.212 2.211; H -1.655 1.252 1.189; N 0.470 1.309 -1.010; H 0.488 1.243 -2.011; H 0.461 2.261 -0.681"}}, {"species": "NH2", "name": "aminyl radical", "formula": "H2N", "smiles": "[NH2]", "spin": "doublet", "⟨S²⟩_in_ωB97M-V": 0.753}], "run_times": ["search over shapes, conformers and spins, with the learned potential OrbMol-v2, 3 runs (3 to 14 atoms): 13 to 51 s each on 4 vCPUs (AMD EPYC).", "PBE0-D3(BJ) relaxations and vibrations, in the DFT code, 3 runs (3 to 14 atoms): 11 to 69 s each on 4 vCPUs (AMD EPYC).", "single points in four functionals, with PBE0's charges and bond orders, in the DFT code, 3 runs (3 to 14 atoms): 13 to 78 s each on 4 vCPUs (AMD EPYC).", "CCSD(T) in a triple-zeta basis, and MP2 in a quadruple-zeta one, in the DFT code (14 atoms): 44 s on 16 vCPUs (AMD EPYC).", "CCSD(T) in a triple-zeta basis, and MP2 in a quadruple-zeta one, in the DFT code (11 atoms): 98 s on 8 vCPUs (AMD EPYC).", "CCSD(T) in a triple-zeta basis, and MP2 in a quadruple-zeta one, in the DFT code (3 atoms): 6 s on 4 vCPUs (AMD EPYC).", "PBE0-D3(BJ) single points of the two unrelaxed fragments, in the DFT code (11 atoms): 6 s on 4 vCPUs (AMD EPYC)."]}